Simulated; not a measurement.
{"series": "Ions by the loss of Cl from SiMe₃₋ₙClₙ, in the gas", "what_changes": "the number of Me ligands that Cl replaces, n", "about": "These values are gathered from the members' own records, and the series may have further members that aren't given here. A pair of members is compared in the methods that have both. The methods disagree on it if two put it in opposite orders, each by more than any stated margin, and it's otherwise too close to tell if one is within that margin. Signs are counted likewise. A percentage is null where the mean size is within the margin. Agreement between methods doesn't show that they're right.", "quantities": [{"quantity": "the threshold at 0 K of dissociative attachment, with the electron on what is lost, in eV", "methods_and_checks": ["A threshold is the least energy that an electron has to bring for the parts at rest, with no barrier or resonance calculated, and a negative one means that the step gives out energy. Single points in PySCF, in a triple-zeta basis with diffuse functions (quadruple zeta for CCSD(T)), on ωB97X-D3(BJ) structures, with a shared spin–orbit shift and, unless the value is vertical, zero-point energy. A member may never have been made. Each ion has the lowest form that any start reached. Other isomers weren't searched for, and may lie lower. Thresholds of attachment aren't checked against measurements."], "members": [{"member": "e⁻ + SiMe2Cl → SiMe2 + Cl⁻", "ωB97M-V": 0.11, "PBE0-D3(BJ)": 0.45, "r²SCAN-D4": 0.54, "B2GP-PLYP-D3(BJ)": 0.31, "CCSD(T)": 0.2}, {"member": "e⁻ + SiMeCl2 → SiMeCl + Cl⁻", "ωB97M-V": -0.34, "PBE0-D3(BJ)": 0.01, "r²SCAN-D4": 0.11, "B2GP-PLYP-D3(BJ)": -0.14, "CCSD(T)": -0.23}, {"member": "e⁻ + SiCl3 → SiCl2 + Cl⁻", "ωB97M-V": -0.88, "PBE0-D3(BJ)": -0.53, "r²SCAN-D4": -0.43, "B2GP-PLYP-D3(BJ)": -0.67, "CCSD(T)": -0.75}], "agreement": {"margin": 0.05, "all methods": {"on_each_member's_sign": {"agree": 2, "disagree": 1}, "on_each_pair's_order": {"agree": 3, "disagree": 0}}, "PBE0-D3(BJ) against ωB97M-V": {"on_each_member's_sign": {"agree": 2, "disagree": 0, "too_close_to_tell": 1}, "on_each_pair's_order": {"agree": 3, "disagree": 0}, "mean_difference": 0.347, "mean_absolute_difference_as_percent_of_the_mean_size": 78.2, "mean_absolute_difference_in_changes_between_members_as_percent_of_their_mean_size": 1.0}, "r²SCAN-D4 against ωB97M-V": {"on_each_member's_sign": {"agree": 2, "disagree": 1}, "on_each_pair's_order": {"agree": 3, "disagree": 0}, "mean_difference": 0.443, "mean_absolute_difference_as_percent_of_the_mean_size": 100.0, "mean_absolute_difference_in_changes_between_members_as_percent_of_their_mean_size": 2.0}, "B2GP-PLYP-D3(BJ) against ωB97M-V": {"on_each_member's_sign": {"agree": 3, "disagree": 0}, "on_each_pair's_order": {"agree": 3, "disagree": 0}, "mean_difference": 0.203, "mean_absolute_difference_as_percent_of_the_mean_size": 45.9, "mean_absolute_difference_in_changes_between_members_as_percent_of_their_mean_size": 1.0}, "CCSD(T) against ωB97M-V": {"on_each_member's_sign": {"agree": 3, "disagree": 0}, "on_each_pair's_order": {"agree": 3, "disagree": 0}, "mean_difference": 0.11, "mean_absolute_difference_as_percent_of_the_mean_size": 24.8, "mean_absolute_difference_in_changes_between_members_as_percent_of_their_mean_size": 4.0}}}, {"quantity": "the threshold at 0 K of dissociative ionisation, in eV", "methods_and_checks": ["A threshold is the least energy that an electron has to bring for the parts at rest, with no barrier or resonance calculated, and a negative one means that the step gives out energy. Single points in PySCF, in a triple-zeta basis with diffuse functions (quadruple zeta for CCSD(T)), on ωB97X-D3(BJ) structures, with a shared spin–orbit shift and, unless the value is vertical, zero-point energy. A member may never have been made. Each ion has the lowest form that any start reached. Other isomers weren't searched for, and may lie lower. The check that follows covers only the members that are marked as within it. On 16 measured thresholds of dissociative ionisation (of halomethanes, three hydrides and three carbonyls), ωB97M-V is off by a mean of 0.25 eV (2.1%), which passes the limit of 3% that was set beforehand, as do its trends."], "members": [{"member": "e⁻ + SiMe2Cl → SiMe2⁺ + Cl + 2 e⁻", "ωB97M-V": 11.44, "PBE0-D3(BJ)": 11.54, "r²SCAN-D4": 11.59, "B2GP-PLYP-D3(BJ)": 11.45, "CCSD(T)": 11.57}, {"member": "e⁻ + SiMeCl2 → SiMeCl⁺ + Cl + 2 e⁻", "ωB97M-V": 11.81, "PBE0-D3(BJ)": 11.93, "r²SCAN-D4": 11.97, "B2GP-PLYP-D3(BJ)": 11.83, "CCSD(T)": 11.92}, {"member": "e⁻ + SiCl3 → SiCl2⁺ + Cl + 2 e⁻", "ωB97M-V": 12.33, "PBE0-D3(BJ)": 12.45, "r²SCAN-D4": 12.47, "B2GP-PLYP-D3(BJ)": 12.33, "CCSD(T)": 12.4}], "agreement": {"margin": 0.05, "all methods": {"on_each_member's_sign": {"agree": 3, "disagree": 0}, "on_each_pair's_order": {"agree": 3, "disagree": 0}}, "PBE0-D3(BJ) against ωB97M-V": {"on_each_member's_sign": {"agree": 3, "disagree": 0}, "on_each_pair's_order": {"agree": 3, "disagree": 0}, "mean_difference": 0.113, "mean_absolute_difference_as_percent_of_the_mean_size": 1.0, "mean_absolute_difference_in_changes_between_members_as_percent_of_their_mean_size": 2.2}, "r²SCAN-D4 against ωB97M-V": {"on_each_member's_sign": {"agree": 3, "disagree": 0}, "on_each_pair's_order": {"agree": 3, "disagree": 0}, "mean_difference": 0.15, "mean_absolute_difference_as_percent_of_the_mean_size": 1.3, "mean_absolute_difference_in_changes_between_members_as_percent_of_their_mean_size": 2.2}, "B2GP-PLYP-D3(BJ) against ωB97M-V": {"on_each_member's_sign": {"agree": 3, "disagree": 0}, "on_each_pair's_order": {"agree": 3, "disagree": 0}, "mean_difference": 0.01, "mean_absolute_difference_as_percent_of_the_mean_size": 0.1, "mean_absolute_difference_in_changes_between_members_as_percent_of_their_mean_size": 2.2}, "CCSD(T) against ωB97M-V": {"on_each_member's_sign": {"agree": 3, "disagree": 0}, "on_each_pair's_order": {"agree": 3, "disagree": 0}, "mean_difference": 0.103, "mean_absolute_difference_as_percent_of_the_mean_size": 0.9, "mean_absolute_difference_in_changes_between_members_as_percent_of_their_mean_size": 6.7}}}, {"quantity": "the threshold at 0 K of dissociative attachment, with the electron on what remains, in eV", "methods_and_checks": ["A threshold is the least energy that an electron has to bring for the parts at rest, with no barrier or resonance calculated, and a negative one means that the step gives out energy. Single points in PySCF, in a triple-zeta basis with diffuse functions (quadruple zeta for CCSD(T)), on ωB97X-D3(BJ) structures, with a shared spin–orbit shift and, unless the value is vertical, zero-point energy. A member may never have been made. Each ion has the lowest form that any start reached. Other isomers weren't searched for, and may lie lower. Thresholds of attachment aren't checked against measurements."], "members": [{"member": "e⁻ + SiMe2Cl → SiMe2⁻ + Cl", "ωB97M-V": 3.37, "PBE0-D3(BJ)": 3.42, "r²SCAN-D4": 3.45, "B2GP-PLYP-D3(BJ)": 3.4, "CCSD(T)": 3.27}, {"member": "e⁻ + SiMeCl2 → SiMeCl⁻ + Cl", "ωB97M-V": 2.53, "PBE0-D3(BJ)": 2.59, "r²SCAN-D4": 2.66, "B2GP-PLYP-D3(BJ)": 2.56, "CCSD(T)": 2.46}, {"member": "e⁻ + SiCl3 → SiCl2⁻ + Cl", "ωB97M-V": 1.63, "PBE0-D3(BJ)": 1.69, "r²SCAN-D4": 1.79, "B2GP-PLYP-D3(BJ)": 1.67, "CCSD(T)": 1.61}], "agreement": {"margin": 0.05, "all methods": {"on_each_member's_sign": {"agree": 3, "disagree": 0}, "on_each_pair's_order": {"agree": 3, "disagree": 0}}, "PBE0-D3(BJ) against ωB97M-V": {"on_each_member's_sign": {"agree": 3, "disagree": 0}, "on_each_pair's_order": {"agree": 3, "disagree": 0}, "mean_difference": 0.0567, "mean_absolute_difference_as_percent_of_the_mean_size": 2.3, "mean_absolute_difference_in_changes_between_members_as_percent_of_their_mean_size": 0.6}, "r²SCAN-D4 against ωB97M-V": {"on_each_member's_sign": {"agree": 3, "disagree": 0}, "on_each_pair's_order": {"agree": 3, "disagree": 0}, "mean_difference": 0.123, "mean_absolute_difference_as_percent_of_the_mean_size": 4.9, "mean_absolute_difference_in_changes_between_members_as_percent_of_their_mean_size": 4.6}, "B2GP-PLYP-D3(BJ) against ωB97M-V": {"on_each_member's_sign": {"agree": 3, "disagree": 0}, "on_each_pair's_order": {"agree": 3, "disagree": 0}, "mean_difference": 0.0333, "mean_absolute_difference_as_percent_of_the_mean_size": 1.3, "mean_absolute_difference_in_changes_between_members_as_percent_of_their_mean_size": 0.6}, "CCSD(T) against ωB97M-V": {"on_each_member's_sign": {"agree": 3, "disagree": 0}, "on_each_pair's_order": {"agree": 3, "disagree": 0}, "mean_difference": -0.0633, "mean_absolute_difference_as_percent_of_the_mean_size": 2.5, "mean_absolute_difference_in_changes_between_members_as_percent_of_their_mean_size": 4.6}}}]}